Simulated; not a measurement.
{"material": "amorphous SiO₂/largely crystalline HfO₂ with an oxide layer of 75% Ge and 25% Zr", "family": "dipole layers between amorphous silica and largely crystalline hafnia", "design": {"dopant": "Zr", "codopant": "Ge", "share": 75}, "added_cations_1e14_per_cm2": {"Ge": 5.44, "Zr": 1.81}, "method": "Learned potentials made this structure. NEP89 quenched the two films, and PET-MAD relaxed them, and then, with every mass set to 25 u, melted the middle of the stack at 5000 K, held it at 3200 K for 4.5 ps, cooled it to 1400 K in 9 ps and then to 100 K, and relaxed it. r²SCAN at 500 eV (PAW, Γ point, dipole correction) then relaxed it for up to 12 steps, towards 0.12 eV/Å. Atoms tagged 0 stayed where the potentials put them, and those tagged 2 moved as one body. The undoped stacks' and crystalline oxides' values were calculated beforehand in the DFT code, with the same PAW files. A threshold shift is the vacuum step of a blank, which is the same stack with a layer of HfO₂, less this stack's.", "check_against_measurements": "This method missed its check: for six elements, differences between mean shifts were 0.32 V off, where 0.25 was allowed and predicting no change gives 0.44. That supports a large change's direction, and not its size. The other quantities are unchecked. No measured shift was compared for Ge. No measured shift was compared for Zr.", "limits": "There is no silicon channel, gate metal or fixed charge, and the layer was put at the interface by hand. The potentials have no explicit long-range electrostatics. PET-MAD's energies favour large dipoles more than r²SCAN's do, so it probably exaggerates differences between layers. The slab's free faces can set its gap. The melt's height is fixed by an assumed volume for each oxide, which the added thickness mostly repeats.", "note": "This is one small glass. Its step scatters from glass to glass by 0.6 to 1.2 V, depending on the layer, so only the mean of many is a prediction. A state's shares are as the DFT code divides it among the atoms, and another division would give other shares.", "zero_of_the_shifts": "The blank only adds HfO₂ to HfO₂, which should shift nothing, yet its vacuum step lies 0.26 ± 0.05 V from that of the stack with no layer, for an unknown cause. So the zero of these shifts is unsure by about that much, and those from the blank were mostly more negative than the measured ones. This layer's mean shift is negative from the blank and positive from the stack with no layer, so the calculation doesn't show which way it moves a threshold.", "threshold_shift_of_all_cells_V": {"mean": -0.076, "standard_error": 0.07, "cells": 124, "mean_from_the_stack_with_no_layer": 0.179}, "r2SCAN": {"vacuum_step_hafnia_less_silica_eV": 0.395, "slab_gap_eV": 1.433, "highest_filled_state_shares": {"Si": 0.0, "O": 0.96, "Hf": 0.04, "Ge": 0.0, "Zr": 0.0}, "lowest_empty_state_shares": {"Si": 0.04, "O": 0.52, "Hf": 0.0, "Ge": 0.41, "Zr": 0.03}, "threshold_shift_V": -1.875, "largest_force_left_eV_per_angstrom": 2.447, "dopants": {"Ge": {"effective_coordination_number": 4.35, "oxygen_bond_angstrom": 1.794, "share_of_its_oxygens_on_Si": 0.26, "share_of_its_oxygens_on_Hf": 0.65}, "Zr": {"effective_coordination_number": 4.63, "oxygen_bond_angstrom": 2.062, "share_of_its_oxygens_on_Si": 0.58, "share_of_its_oxygens_on_Hf": 0.33}}, "Si_O_Si_bridges": 40, "oxygens_on_one_Si": 16, "O_O_bonds": 0}, "structure_from_the_learned_potentials": {"cell_angstrom": [10.5, 10.5, 29.0], "elements": "Si O Si O O O O O O Si O O Si O O O Si O O O Si O O O Si O O O O O Si O Si Si Si Si Si Si O O O O O Si Si O O O Si O O Si O Si Si O O Si O Si O O O O Si O O O O O Si O O Hf O O O O O O O O Hf Hf O Hf O O Hf O O O O O O O O O Hf Hf Hf Hf Hf Hf Hf O Hf O O O O O Hf Hf Hf Hf O O O Hf O O O Hf O O O Hf O O O O O Hf Hf O O O O Hf O Hf O O O Ge O Ge O O O Zr Ge O Zr O O O Ge O O O O O O Ge Ge O", "tags": "001010011000010001111111000001010000111000110110110101100110010001101110211221221112112121212112221212111221111211212211222211222212122112121221111111111111111111111111", "positions_angstrom": [[4.132, 8.754, 5.849], [2.688, 8.373, 5.148], [2.495, 9.02, 10.92], [7.721, 10.191, 6.211], [9.189, 7.794, 12.175], [3.812, 10.216, 6.457], [1.936, 1.716, 5.968], [4.492, 2.016, 10.184], [9.372, 9.075, 15.364], [5.612, 3.394, 6.561], [0.353, 2.418, 8.058], [10.269, 0.332, 6.564], [8.254, 7.881, 8.385], [9.709, 2.98, 10.172], [8.756, 3.938, 7.82], [3.432, 5.638, 8.268], [9.342, 2.672, 8.651], [2.023, 2.771, 10.282], [3.399, 8.933, 12.24], [6.984, 2.455, 10.391], [4.427, 7.891, 12.888], [5.344, 4.444, 10.73], [7.346, 5.857, 11.732], [1.633, 5.879, 9.845], [0.407, 1.832, 6.519], [3.043, 1.366, 8.237], [9.001, 9.326, 8.368], [4.945, 4.82, 6.138], [0.233, 7.231, 5.469], [1.089, 8.283, 11.319], [9.237, 6.753, 5.908], [3.15, 8.098, 9.74], [8.638, 3.799, 6.193], [2.546, 6.866, 8.892], [3.883, 5.871, 6.713], [1.753, 7.31, 5.995], [0.234, 7.887, 12.701], [7.245, 1.695, 11.831], [6.275, 0.416, 12.035], [9.83, 2.774, 5.692], [2.514, 5.866, 5.817], [5.71, 3.415, 8.166], [1.295, 3.524, 14.794], [3.214, 0.689, 14.656], [7.04, 8.724, 5.991], [3.23, 1.702, 15.901], [0.382, 2.925, 12.445], [8.46, 1.379, 8.173], [5.613, 3.118, 9.813], [2.537, 0.085, 10.448], [4.424, 7.41, 6.737], [8.613, 6.642, 11.193], [5.634, 8.903, 5.187], [5.816, 5.457, 11.925], [0.817, 2.258, 13.881], [9.16, 6.843, 7.53], [8.917, 5.226, 5.48], [2.978, 1.55, 9.838], [8.045, 7.37, 9.852], [3.354, 1.25, 6.669], [6.888, 8.104, 7.513], [9.759, 5.556, 10.949], [7.098, 3.296, 5.896], [4.581, 2.198, 6.157], [8.854, 0.055, 7.323], [10.104, 1.453, 14.599], [8.726, 1.084, 11.843], [1.863, 7.658, 7.614], [5.719, 8.756, 13.298], [3.894, 7.133, 14.212], [6.033, 10.319, 13.531], [8.114, 7.74, 5.245], [9.119, 1.762, 23.798], [6.982, 3.588, 14.825], [7.715, 3.921, 18.732], [6.31, 1.76, 23.848], [9.12, 5.265, 23.796], [7.763, 1.583, 20.219], [1.38, 3.511, 22.037], [3.875, 8.761, 23.799], [8.536, 0.695, 17.869], [6.755, 5.12, 16.485], [1.584, 9.315, 18.154], [10.414, 0.009, 23.425], [6.089, 10.327, 18.525], [1.026, 3.439, 19.675], [3.87, 1.767, 23.794], [7.359, 6.512, 18.672], [7.747, 1.762, 22.325], [5.062, 5.32, 19.416], [3.911, 7.01, 21.84], [10.456, 1.876, 19.554], [9.126, 8.763, 23.799], [5.125, 1.688, 19.895], [2.529, 3.559, 18.2], [3.867, 5.265, 23.8], [6.309, 5.26, 23.85], [3.905, 3.518, 21.839], [4.05, 3.372, 19.669], [5.164, 7.011, 23.425], [3.696, 6.895, 19.752], [2.498, 5.263, 22.323], [6.787, 1.752, 18.476], [9.153, 5.254, 18.173], [2.924, 3.579, 16.216], [6.63, 3.512, 22.036], [10.417, 7.012, 23.421], [2.271, 7.266, 18.346], [4.349, 6.821, 16.867], [0.522, 10.414, 16.687], [2.544, 2.105, 20.292], [9.156, 3.51, 21.842], [5.371, 6.167, 15.201], [10.431, 5.16, 15.177], [7.747, 5.262, 22.325], [4.425, 10.256, 19.699], [9.159, 0.01, 21.841], [1.06, 5.262, 23.846], [7.263, 10.498, 14.555], [9.302, 0.268, 19.706], [1.06, 1.76, 23.852], [6.316, 8.763, 23.851], [6.633, 0.011, 22.033], [5.159, 3.512, 23.423], [7.526, 8.714, 17.189], [4.59, 4.252, 15.501], [6.635, 7.013, 22.038], [5.167, 0.01, 23.423], [1.383, 0.012, 22.037], [3.91, 0.008, 21.842], [2.884, 8.759, 20.246], [9.16, 7.013, 21.839], [2.67, 5.12, 20.267], [2.502, 8.763, 22.325], [2.496, 1.762, 22.326], [5.256, 8.207, 19.443], [10.376, 5.062, 19.633], [1.386, 7.013, 22.031], [0.195, 9.401, 19.426], [10.41, 3.51, 23.425], [7.084, 7.168, 14.899], [7.751, 8.762, 22.326], [1.066, 8.76, 23.848], [7.932, 8.985, 20.094], [5.35, 3.296, 18.019], [6.308, 4.905, 18.197], [0.572, 9.238, 13.536], [6.923, 8.369, 18.803], [2.643, 9.757, 15.091], [9.429, 6.541, 16.467], [1.323, 8.048, 16.319], [8.713, 0.6, 15.817], [2.629, 6.904, 16.628], [4.837, 6.747, 11.8], [0.775, 4.32, 10.758], [10.206, 4.161, 16.974], [0.467, 6.546, 13.626], [5.795, 5.0, 13.495], [8.304, 7.799, 15.917], [1.958, 5.463, 16.023], [7.302, 2.169, 16.205], [4.708, 0.581, 14.089], [2.126, 1.332, 13.591], [8.752, 4.366, 14.558], [6.997, 2.648, 13.108], [0.866, 9.418, 15.245], [10.355, 1.312, 11.24], [3.134, 10.487, 18.288]]}, "structure_after_r2SCAN": {"cell_angstrom": [10.5, 10.5, 29.0], "elements": "Si O Si O O O O O O Si O O Si O O O Si O O O Si O O O Si O O O O O Si O Si Si Si Si Si Si O O O O O Si Si O O O Si O O Si O Si Si O O Si O Si O O O O Si O O O O O Si O O Hf O O O O O O O O Hf Hf O Hf O O Hf O O O O O O O O O Hf Hf Hf Hf Hf Hf Hf O Hf O O O O O Hf Hf Hf Hf O O O Hf O O O Hf O O O Hf O O O O O Hf Hf O O O O Hf O Hf O O O Ge O Ge O O O Zr Ge O Zr O O O Ge O O O O O O Ge Ge O", "tags": "001010011000010001111111000001010000111000110110110101100110010001101110211221221112112121212112221212111221111211212211222211222212122112121221111111111111111111111111", "positions_angstrom": [[4.132, 8.754, 5.849], [2.688, 8.373, 5.148], [2.548, 8.952, 10.835], [7.721, 10.191, 6.211], [9.219, 7.997, 12.142], [3.812, 10.216, 6.457], [1.936, 1.716, 5.968], [4.333, 2.206, 10.205], [9.544, 9.144, 15.026], [5.612, 3.394, 6.561], [0.353, 2.418, 8.058], [10.269, 0.332, 6.564], [8.254, 7.881, 8.385], [9.798, 3.237, 10.139], [8.756, 3.938, 7.82], [3.432, 5.638, 8.268], [9.342, 2.672, 8.651], [1.67, 2.357, 10.465], [3.389, 8.818, 12.166], [7.035, 2.292, 10.263], [4.515, 7.85, 12.779], [5.597, 4.394, 10.735], [7.418, 6.0, 11.912], [1.716, 5.912, 9.947], [0.407, 1.832, 6.519], [3.043, 1.366, 8.237], [9.001, 9.326, 8.368], [4.945, 4.82, 6.138], [0.233, 7.231, 5.469], [1.044, 8.345, 11.028], [9.237, 6.753, 5.908], [3.269, 8.067, 9.671], [8.638, 3.799, 6.193], [2.546, 6.866, 8.892], [3.883, 5.871, 6.713], [1.753, 7.31, 5.995], [0.354, 7.905, 12.49], [7.606, 1.65, 11.695], [6.716, 0.374, 12.027], [9.83, 2.774, 5.692], [2.514, 5.866, 5.817], [5.71, 3.415, 8.166], [1.392, 3.627, 14.76], [3.306, 0.84, 14.448], [7.04, 8.724, 5.991], [3.442, 1.936, 15.6], [0.369, 3.096, 12.494], [8.46, 1.379, 8.173], [5.672, 3.084, 9.803], [2.582, 0.013, 10.4], [4.424, 7.41, 6.737], [8.467, 6.931, 11.212], [5.634, 8.903, 5.187], [5.908, 5.415, 11.973], [0.857, 2.336, 13.978], [9.16, 6.843, 7.53], [8.917, 5.226, 5.48], [2.956, 1.47, 9.839], [7.834, 7.516, 9.866], [3.354, 1.25, 6.669], [6.888, 8.104, 7.513], [9.619, 5.866, 10.682], [7.098, 3.296, 5.896], [4.581, 2.198, 6.157], [8.854, 0.055, 7.323], [10.126, 1.492, 14.504], [9.163, 0.95, 11.334], [1.863, 7.658, 7.614], [5.801, 8.788, 13.07], [4.019, 7.083, 14.083], [6.138, 10.324, 13.477], [8.114, 7.74, 5.245], [9.467, 2.052, 23.779], [7.457, 3.734, 14.657], [8.011, 4.272, 18.666], [6.658, 2.049, 23.829], [9.468, 5.554, 23.776], [8.072, 1.876, 20.213], [1.728, 3.8, 22.017], [4.223, 9.05, 23.78], [8.79, 0.999, 17.887], [6.988, 5.117, 16.244], [1.812, 9.539, 18.037], [10.762, 0.299, 23.406], [6.356, 10.582, 18.456], [1.305, 3.686, 19.81], [4.218, 2.057, 23.775], [7.582, 6.866, 18.253], [8.095, 2.051, 22.306], [5.33, 5.658, 19.222], [4.259, 7.3, 21.82], [10.773, 2.146, 19.47], [9.474, 9.052, 23.779], [5.398, 1.94, 19.829], [2.742, 3.794, 18.225], [4.215, 5.554, 23.78], [6.657, 5.55, 23.83], [4.253, 3.807, 21.82], [4.348, 3.67, 19.645], [5.512, 7.301, 23.406], [3.975, 7.178, 19.742], [2.847, 5.552, 22.304], [7.059, 2.031, 18.559], [9.441, 5.562, 18.11], [2.953, 3.72, 16.245], [6.978, 3.801, 22.016], [10.765, 7.301, 23.401], [2.532, 7.518, 18.278], [4.56, 7.23, 16.672], [0.549, 10.5, 16.578], [2.88, 2.386, 20.281], [9.504, 3.8, 21.822], [5.496, 6.235, 15.188], [10.663, 5.395, 15.147], [8.095, 5.551, 22.305], [4.641, 10.528, 19.624], [9.507, 0.299, 21.822], [1.409, 5.551, 23.827], [7.203, 10.521, 14.635], [9.633, 0.566, 19.714], [1.408, 2.05, 23.833], [6.664, 9.052, 23.831], [6.982, 0.3, 22.014], [5.508, 3.801, 23.404], [7.988, 9.182, 17.046], [4.559, 4.56, 15.737], [6.983, 7.302, 22.019], [5.515, 0.299, 23.404], [1.731, 0.301, 22.017], [4.258, 0.298, 21.823], [3.187, 9.038, 20.202], [9.508, 7.302, 21.819], [3.009, 5.408, 20.244], [2.85, 9.052, 22.306], [2.844, 2.051, 22.306], [5.537, 8.496, 19.342], [10.711, 5.378, 19.492], [1.734, 7.303, 22.012], [0.474, 9.655, 19.335], [10.758, 3.8, 23.406], [7.132, 7.388, 14.923], [8.1, 9.051, 22.307], [1.415, 9.049, 23.829], [8.231, 9.248, 19.998], [5.682, 3.554, 18.01], [6.591, 5.175, 18.033], [0.877, 9.116, 13.402], [7.182, 8.822, 18.654], [2.698, 9.976, 15.031], [9.617, 6.772, 16.29], [1.465, 8.143, 16.179], [8.788, 0.581, 15.914], [2.838, 7.104, 16.577], [4.91, 6.667, 11.704], [0.642, 4.878, 11.161], [10.38, 4.422, 16.826], [0.704, 6.325, 13.004], [5.886, 4.856, 13.498], [8.439, 8.008, 15.814], [2.145, 5.671, 15.922], [7.662, 2.314, 15.991], [4.716, 0.64, 13.684], [2.116, 1.451, 13.414], [9.14, 4.561, 14.26], [7.634, 2.716, 12.858], [0.941, 9.5, 15.139], [10.606, 1.994, 11.161], [3.343, 10.731, 18.188]]}, "run_times": ["melt and quench of 2 cells with the learned potential PET-MAD, 64 runs (168 atoms): 2,061 to 5,232 s each on 4 vCPUs (AMD EPYC, Intel Xeon).", "r²SCAN relaxation, 128 runs (168 atoms): 105 to 713 s each on 16 vCPUs (AMD EPYC, Intel Xeon).", "HSE06 single point, 3 runs (168 atoms): 410 to 518 s each on 16 vCPUs (AMD EPYC)."]}